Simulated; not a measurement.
{"formula": "LaZrIr", "space_group": "P4/nmm", "property": "Mössbauer parameters", "of": {"nucleus": "193Ir"}, "method": {"name": "r²SCAN", "program": "dft", "known_error": "These runs use's own PAW data, which differ from the ground state's."}, "notes": ["Spin–orbit coupling is left out, which can move the gradients at and beside Ir. In our tests it moved some heavy elements' by next to nothing, and Bi's in Bi₂Se₃ by over half."], "values": {"sites": {"Ir": {"isomer_shift_mm_per_s": 2.56, "quadrupole_splitting_mm_per_s": 3.13, "Vzz_1e21_V_per_m2": 20.3, "asymmetry": 0, "Vzz_axis": "along c (towards a neighbouring La)"}}}, "structure": {"origin_choice": 2, "cell": {"a": 4.721, "c": 6.693}, "sites": [["La", "2c", 0.25, 0.25, 0.3776], ["Zr", "2a", 0.75, 0.25, 0], ["Ir", "2c", 0.25, 0.25, 0.8013]], "relaxed_in": "r²SCAN", "starting_structure": "a calculated one from the Open Quantum Materials Database"}, "ground_state": {"method": "r²SCAN", "program": "dft", "energy_above_hull_meV_per_atom": 0, "magnetic_order": "none"}, "notes_on_the_results": {"notes": ["The parameters are for atoms at rest. Velocities are for the γ ray of 73 keV. The splitting has the sign of eQVzz, for the ground level's tabulated quadrupole moment Q of +751 mb (Stone, IAEA, INDC(NDS)-0833, 2021).", "By Löwdin's projections in the DFT code, Ir's d orbitals hold 8.01 electrons, and dxy + dx²−y² − (dxz + dyz)/2 − dz² is −0.05, with z along the axis of Vzz. These counts move charge from anions to cations, so they compare only between sites with like neighbours, and to about 0.03 electron. A positive imbalance makes Vzz more positive, but uneven p orbitals, which aren't counted, often outweigh it.", "The isomer shift is against Ir metal, from the density at the nucleus by a straight line that is fitted to the measured shifts of 7 sites. So few sites make the known error itself unsure, and five of them are complex ions, which we calculated in salts of our own choice."]}, "run_times": {"this_property": ["r²SCAN single point with electric field gradients (6 atoms, 2,592 k-points): 73 s on 4 vCPUs (Intel Xeon).", "r²SCAN single point with electric field gradients on a coarser k-mesh as a check (6 atoms, 1,280 k-points): 34 s on 4 vCPUs (Intel Xeon).", "r²SCAN single point (6 atoms, 576 k-points): 19 s on 4 vCPUs (AMD EPYC).", "Together these used 8.4 vCPU-minutes."]}}